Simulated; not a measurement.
{"formula": "CrPd3", "space_group": "I4/mmm", "property": "relaxed structure and formation energy", "method": {"name": "r²SCAN", "program": "dft", "known_error": "On magnetic metals in our tests, it missed measured formation enthalpies by 0.08 eV per atom and volumes by 2% on average. Its competing phases and elements may have used any of our builds. Put on one zero, their energies agreed within 0.13 meV per atom in nine of ten, but about one magnetic run in fifty ended in another state."}, "notes": ["A learned potential took the relaxation's first steps, and DFT finished it. No distortion of lower symmetry was looked for, except any that an order of spins or orbitals brings, so the crystal may be unstable against one.", "The hull is built from a list of measured and predicted phases of these elements, in the same method. Most of those were relaxed by a learned potential and then loosely by DFT, which in a few left the potential's cell as it was.", "In our tests the cohesive energies of 22 transition metals missed by 0.4 eV per atom on average, and a compound carries its elements' errors in proportion.", "The states at the Fermi level are averaged over about 0.1 eV.", "A label such as Pd1 counts that element's sites, in the structure's order.", "r²SCAN puts the magnetic metals Cr, Fe and Co too low in energy beside many of their compounds, so one that has been made can seem unstable, most of all where that element is among its competing phases. In our tests, the formation energies of CoSb, Co₂P, Zr₂Co, HfCo₂, FeGe, FeSi and Cr₃Si lay about 0.1 to 0.2 eV per atom above measured ones, but those of Pt's alloys with Cr or Fe (CrPt₃, FePt, FePt₃ and Fe₃Pt) lay about as far below.", "r²SCAN can give a metal moments that are too large, or that the real one lacks, and can choose the wrong order."], "values": {"formation_energy_eV_per_atom": -0.154, "energy_above_hull_meV_per_atom": 7, "cohesive_energy_eV_per_atom": 4.1, "band_gap_eV": 0.0, "states_at_fermi_level_per_eV_per_atom": 1.27, "unenhanced_sommerfeld_coefficient_mJ_per_K2_per_mol_of_atoms": 2.99, "density_g_per_cm3": 10.45, "volume_Å3_per_atom": 14.75, "magnetic_order": "antiferromagnetic", "kind_of_order_is_decided_in_this_method": true, "net_moment_μB_per_formula_unit": 0.0, "dimensions_of_bonding": 3, "is_polar": false, "nearest_neighbours_Å": {"Cr–Pd": 2.75, "Pd–Pd": 2.75}, "neighbours": {"Cr": "12 Pd (8 at 2.75 and 4 at 2.76 Å) [cuboctahedron]", "Pd1": "8 Pd at 2.75 Å and 4 Cr at 2.76 Å [cuboctahedron]", "Pd2": "8 Pd (4 at 2.75 and 4 at 2.76 Å) and 4 Cr at 2.75 Å [cuboctahedron]", "Pd3": "4 Cr at 2.75 Å and 8 Pd (4 at 2.75 and 4 at 2.76 Å) [cuboctahedron]"}, "shortest_distances_of_other_pairs_Å": {"Cr–Cr": 3.89}, "lowest_mixture_of_other_formulas": [{"formula": "Cr3Pd7", "space_group": "C2/m", "share_of_atoms": 0.556, "formation_energy_eV_per_atom": -0.159, "structure_is_from": "Alexandria"}, {"formula": "Cr3Pd13", "space_group": "Amm2", "share_of_atoms": 0.444, "formation_energy_eV_per_atom": -0.112, "structure_is_from": "Alexandria"}], "energy_above_that_mixture_meV_per_atom": -16}, "structure": {"cell": {"a": 3.887, "c": 15.626}, "sites": [["Cr", "4e", 0, 0, 0.1252], ["Pd", "4c", 0, 0.5, 0], ["Pd", "4d", 0, 0.5, 0.25], ["Pd", "4e", 0, 0, 0.3752]], "relaxed_in": "r²SCAN", "before_relaxation": {"source": "a guess, made by putting other elements into another crystal's structure, and relaxing or resizing it with learned potentials", "space_group": "I4/mmm", "cell": {"a": 3.913, "c": 15.532}, "sites": [["Cr", "4e", 0, 0, 0.1239], ["Pd", "4c", 0, 0.5, 0], ["Pd", "4d", 0, 0.5, 0.25], ["Pd", "4e", 0, 0, 0.3745]]}}, "notes_on_the_results": {"notes": ["The formation energy is relative to antiferromagnetic bcc Cr and fcc Pd (ferromagnetic in r²SCAN, unlike the real metal; the moments lower that metal by about 10 meV per Pd atom).", "The crystal lies 7 meV per atom above another structure of this formula, one from the Materials Project in space group Pm-3m. That structure has a formation energy of −0.161 eV per atom and 14.7 Å³ per atom, and is listed with 4 atoms in its primitive cell. On its own mesh of k-points, that structure's gap is zero in r²SCAN.", "The relaxed crystal is itself among the listed phases, one built by analogy with a form of MnPd₃."]}, "run_times": {"relaxation_and_ground_state": ["The learned potential PET-OMat, first guess at the structure, which DFT may not use (8 atoms): 16 s on 4 vCPUs (AMD EPYC).", "r²SCAN single point, 8 runs (spin-polarised): from 7 s (8 atoms, 72 k-points) to 32 s (8 atoms, 800 k-points) on 4 vCPUs (AMD EPYC), summing to 2.5 min.", "r²SCAN single point, 6 runs (16 atoms, spin-polarised): from 11 s (200 k-points, light settings) to 28 s (400 k-points) on 16 vCPUs (AMD EPYC), summing to 1.8 min.", "r²SCAN relaxation, 2 runs (spin-polarised): 13 s (8 atoms, 400 k-points, 6 steps) and 32 s (16 atoms, 200 k-points, 5 steps) on 16 vCPUs (AMD EPYC).", "r²SCAN single point with band energies (16 atoms, 400 k-points, bands at 168 k-points, spin-polarised): 67 s on 16 vCPUs (AMD EPYC).", "Together these used 70 vCPU-minutes."]}}